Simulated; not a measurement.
{"formula": "CsSb2O4(PO4)", "space_group": "C2/m", "property": "Bader charges", "method": {"name": "r²SCAN, with Bader's analysis of the density", "program": "our DFT code", "known_error": "In our tests on over 100 crystals, our DFT code's and VASP's mean charges of an element differed by 0.01 e in the median, and by about 0.3 e at most, in perchlorates, where our DFT code's match a calculation with all the electrons."}, "notes": ["Sites are numbered by element in the order of the structure's list, and are given only where an element's atoms differ by 0.05 e or more.", "A Bader charge is not an oxidation state: in a salt it's usually smaller, and in an alloy it also counts how the atoms share the space.", "Our own script averages the atoms' charges, and gives any maximum of the density on a bond between two like atoms of a non-metal or metalloid to those atoms.", "The values leave out spin–orbit coupling.", "The remaining notes are on the crystal's structure and ground state.", "The gap in r²SCAN is typically 20 to 30% too narrow, by our tests."], "structure": {"cell": {"a": 18.278, "b": 7.196, "c": 13.759, "beta": 120.42}, "sites": [["Cs", "4i", 0.1115, 0, 0.4276], ["Cs", "4i", 0.1364, 0, 0.9146], ["Sb", "4i", 0.3732, 0, 0.2295], ["Sb", "4i", 0.451, 0, 0.7363], ["Sb", "8j", 0.2057, 0.2511, 0.2307], ["P", "4i", 0.3413, 0, 0.4375], ["P", "4i", 0.3928, 0, 0.0038], ["O", "4i", 0.161, 0, 0.1897], ["O", "4i", 0.2478, 0, 0.7251], ["O", "4i", 0.338, 0, 0.0601], ["O", "4i", 0.39, 0, 0.5644], ["O", "4i", 0.4038, 0, 0.3936], ["O", "4i", 0.4872, 0, 0.0928], ["O", "8j", 0.0351, 0.3217, 0.7401], ["O", "8j", 0.1188, 0.2943, 0.2705], ["O", "8j", 0.127, 0.3233, 0.068], ["O", "8j", 0.2065, 0.2973, 0.808], ["O", "8j", 0.2153, 0.3245, 0.6042]], "relaxed_in": "r²SCAN", "starting_structure": "a measured one from the Crystallography Open Database"}, "values": {"mean_charges_e": {"Cs": 0.92, "Sb": 3.15, "P": 3.9, "O": -1.39}, "charges_of_unlike_sites_e": {"Sb1": 3.1, "Sb2": 3.15, "Sb3": 3.17, "O1": -1.27, "O2": -1.27, "O3": -1.52, "O4": -1.54, "O5": -1.5, "O6": -1.5, "O7": -1.25, "O8": -1.27, "O9": -1.51, "O10": -1.28, "O11": -1.51}, "mean_basin_volumes_Å3": {"Cs": 36.6, "Sb": 8.8, "P": 2.7, "O": 15.7}}, "ground_state": {"method": "r²SCAN", "program": "our DFT code", "energy_above_hull_meV_per_atom": 0, "magnetic_order": "none"}, "notes_on_the_results": {"notes": ["The basins leave out 7% of the cell, where the density is under 0.001 electrons per bohr³."]}, "run_times": {"this_property": ["Our DFT code, r²SCAN single point with Bader charges (48 atoms, 60 k-points): 52 s on 16 vCPUs (AMD EPYC)."]}}